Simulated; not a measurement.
{"formula": "Ru2MnSn", "space_group": "Fm-3m", "property": "phonon-limited electrical resistivity", "method": {"name": "Harmonic phonons and their coupling to each spin's electrons by linear response in PBEsol, without spin–orbit coupling, and then the Boltzmann equation with the spins held in the ground state's order, whose result our own script scales to the converged plasma energies", "program": "dft", "known_error": "It leaves out magnons and disorder of the spins, and in our tests it gave 0.24 to 0.79 times the measured resistivities of seven magnets that are ordered at 300 K, and Fe's current a polarisation of 21%, against 77% measured in a film (arXiv:2412.20531)."}, "notes": ["The mesh of phonons stands for a supercell 12 Å wide.", "The resistivity that is given without an axis is the inverse of the conductivity's mean over directions, any mean free path is a mean too, and each plasma energy a root mean square.", "Magnons and disorder of the spins are left out. They add to the resistivity and mix the two spins' currents, the more so the nearer the ordering temperature is, which isn't calculated here.", "A magnet's phonons are interpolated plainly, with no correction from the mesh for the Fermi surface, which can put λ a fifth or more off.", "These numbers are for spins that are held in order, which can itself make directions differ. If the real crystal orders only below 300 K, or not at all, then at 300 K its current isn't polarised, and any disordered moments may scatter more than the phonons do.", "It's in PBEsol since we don't run r²SCAN's linear response on magnets.", "The remaining notes are on the crystal's structure and ground state.", "r²SCAN can give a metal moments that are too large, or that the real one lacks, and can choose the wrong order."], "caution": "Some of these results are doubtful; see the notes after them.", "structure": {"cell": {"a": 6.206}, "sites": [["Ru", "8c", 0.25, 0.25, 0.25], ["Mn", "4a", 0, 0, 0], ["Sn", "4b", 0.5, 0.5, 0.5]], "relaxed_in": "r²SCAN", "starting_structure": "a calculated one from the Materials Cloud three-dimensional crystals database, as copied in the data set Massive Atomic Diversity"}, "values": {"resistivity_300K_microohm_cm": 42, "principal_resistivity_300K_microohm_cm": [34, 34, 78], "current_weighted_mean_free_path_300K_nm": 3.5, "size_of_the_currents_spin_polarisation_percent": 0, "carriers_by_spin": {"each": {"plasma_energy_eV": 2.4, "states_at_fermi_level_per_eV_per_atom": 0.37, "electron_phonon_coupling_lambda": 0.44, "transport_electron_phonon_coupling": 0.43}}}, "ground_state": {"method": "r²SCAN", "program": "dft", "energy_above_hull_meV_per_atom": 0, "magnetic_order": "antiferromagnetic"}, "notes_on_the_results": {"notes": ["The values aren't for the structure given, but for the one to which it relaxes again in PBEsol, where its volume is 2.6% smaller. The moments within its atoms' spheres are 13% below the ground state's.", "The two spins conduct alike along every direction, so the current isn't polarised.", "Any mean free path isn't scaled to the converged plasma energies, and its convergence wasn't checked. With an eighth of the points on the mesh for the Fermi surface, the resistivity differs by up to 3%. For any spin that carries much of the current, the full mesh's density of states is within 3% of the converged one. The phonons' own mesh wasn't refined. At q = (0.25, 0.25, 0.75) and q = (0.25, 0.25, −0.25) in the reciprocal axes of the cell that is given, where a distortion would double the magnetic cell, the phonons are merely interpolated, so an instability there could be missed."]}, "run_times": {"this_property": ["PBEsol single point, 2 runs (8 atoms, spin-polarised): 10 s (108 k-points) and 29 s (864 k-points) on 4 vCPUs (Intel Xeon).", "PBEsol relaxation (8 atoms, 392 k-points, spin-polarised, 6 steps): 11 s on 16 vCPUs (Intel Xeon).", "PBEsol DFPT electron–phonon coupling with its ground state and Boltzmann resistivity (8 atoms, 432 k-points, 16-point q-mesh, 8,192-point fine k- and q-mesh, spin-polarised): 45 min on 60 vCPUs (Intel Xeon).", "Together these used 45 vCPU-hours."]}}